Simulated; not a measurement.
{"formula": "BaTa2O6", "space_group": "Pmma", "property": "Seebeck coefficient against doping and temperature", "of": {"carriers": "holes"}, "method": {"name": "Boltzmann equation at a constant relaxation time, on r²SCAN's bands with spin–orbit coupling", "program": "The DFT code and BoltzTraP2 26.3.1", "known_error": "In our only tests with gaps over 1 eV in r²SCAN, on three oxides and TiCoSb, whose gaps reach 2.2 eV, it fell short of all 14 measured coefficients, typically by a third. Our checks add no k-points between the lines that a note describes, so a value can occasionally be off by several times what they show, above all where many bands cross near an edge, as in a supercell."}, "notes": ["Each mass is that of one parabolic band with as many holes and the same conductivity or Seebeck coefficient.", "While one sign of carrier conducts, the coefficient depends on how the relaxation time changes with energy, and not on its length. The second set of values has scattering in proportion to the density of states, which in doped crystals missed measurements by more, nearly always falling short, and sometimes had the wrong sign.", "Doping only moves the Fermi level in the static crystal's bands, which is crude at 10²¹ per cm³. Phonon drag and polarons are left out, and whether the crystal can be so doped or so heated isn't calculated.", "The remaining notes are on the crystal's structure and ground state.", "In a wide-gap oxide of Ti, V, Nb, Ta, Mo or W, the gap in r²SCAN is typically 0 to 15% below the measured edge of absorption, by our tests."], "caution": "Some of these results are doubtful; see the notes after them.", "values": {"net_doping_per_cm3": [1e+18, 1e+19, 1e+20, 1e+21], "seebeck_coefficient_microvolt_per_K": {"300 K": [743, 544, 347, 155], "600 K": [800, 602, 404, 205], "900 K": [832, 633, 435, 236]}, "seebeck_coefficient_with_scattering_by_density_of_states_microvolt_per_K": {"300 K": [714, 516, 325, 169], "600 K": [800, 602, 404, 207], "900 K": [826, 628, 429, 228]}, "seebeck_coefficient_by_axis_microvolt_per_K": {"a": {"300 K": [658, 459, 262, 94], "600 K": [null, null, null, null], "900 K": [null, null, null, null]}, "b": {"300 K": [751, 552, 355, 158], "600 K": [801, 603, 404, 204], "900 K": [830, 632, 433, 233]}, "c": {"300 K": [648, 449, 250, 50], "600 K": [747, 549, 352, 178], "900 K": [813, 614, 417, 232]}}, "conductivity_over_relaxation_time_1e18_per_ohm_m_s": {"300 K": [0.0079, 0.079, 0.78, 7.4], "600 K": [0.0074, 0.074, 0.74, 7.3], "900 K": [0.0073, 0.073, 0.73, 7.2]}, "conductivity_over_relaxation_time_by_axis_1e18_per_ohm_m_s": {"a": {"300 K": [0.00041, 0.004, 0.037, 0.2], "600 K": [null, null, null, null], "900 K": [null, null, null, null]}, "b": {"300 K": [0.022, 0.22, 2.2, 21], "600 K": [0.021, 0.21, 2.1, 21], "900 K": [0.021, 0.21, 2.1, 21]}, "c": {"300 K": [0.0015, 0.014, 0.13, 0.69], "600 K": [0.00071, 0.0071, 0.069, 0.55], "900 K": [0.00059, 0.0059, 0.059, 0.54]}}, "fermi_level_below_the_valence_band_top_eV": {"300 K": [-0.16, -0.1, -0.04, 0.04], "600 K": [-0.37, -0.25, -0.13, 0.01], "900 K": [-0.59, -0.41, -0.23, -0.03]}, "conductivity_mass_in_electron_masses": {"300 K": [3.6, 3.6, 3.6, 3.8], "600 K": [3.8, 3.8, 3.8, 3.9], "900 K": [3.9, 3.9, 3.9, 3.9]}, "seebeck_mass_in_electron_masses": {"300 K": [6.9, 6.9, 6.9, 6.4], "600 K": [5.4, 5.4, 5.4, 5.0], "900 K": [4.6, 4.6, 4.6, 4.3]}, "highest_power_factor_over_relaxation_time_1e10_W_per_m_K2_s": {"300 K": 18, "600 K": 31, "900 K": 40}, "doping_at_that_power_factor_per_cm3": {"300 K": 8e+20, "600 K": 1e+21, "900 K": 1e+21}, "seebeck_coefficient_at_that_power_factor_microvolt_per_K": {"300 K": 174, "600 K": 205, "900 K": 236}, "gap_of_these_bands_eV": 3.04}, "structure": {"cell": {"a": 10.467, "b": 3.922, "c": 6.194}, "sites": [["Ba", "2e", 0.25, 0, 0.1848], ["Ta", "4j", 0.0759, 0.5, 0.7151], ["O", "2b", 0, 0.5, 0], ["O", "2f", 0.25, 0.5, 0.8377], ["O", "4i", 0.0815, 0, 0.7205], ["O", "4j", 0.1083, 0.5, 0.3975]], "relaxed_in": "r²SCAN", "starting_structure": "a calculated one from the Open Quantum Materials Database"}, "ground_state": {"method": "r²SCAN", "program": "dft", "energy_above_hull_meV_per_atom": 24, "magnetic_order": "none"}, "notes_on_the_results": {"notes": ["The bands have a gap of 3.04 eV, against a gap of 3.07 eV without spin–orbit coupling.", "Within 0.3 eV of their top, the valence bands have maxima at the zone-boundary point k = (0, 0.5, 0) (one valley), at the zone-boundary point k = (0, 0.5, 0.5) (one valley, 0.02 eV lower), at the zone-boundary point k = (0.5, 0.5, 0) (one valley, 0.02 eV lower) and at a point near k = (0, 0.5, 0.27) (2 valleys, 0.13 eV lower). Here k is in the reciprocal axes of the conventional cell. Valleys with a barrier of under 15 meV between them count as one. Where two bands cross, the interpolation can make the crossing look like a valley.", "The sums count the calculated bands' states within 1.2 eV of the band edges, with BoltzTraP2's limit on the Fermi function's argument (fd._FD_XMAX) set to 60. For the second set, our script finds the mean squared velocity at each energy in bins of 0.005 meV, on up to eight randomly shifted k-meshes.", "BoltzTraP2 interpolated the bands from 400 k-points that symmetry leaves distinct, and misses further points near the edges by about 1 meV. The crystal's lattice planes lie up to 10.5 Å apart, so each k-point near a band edge was put on a line of 12 across the zone, at right angles to those planes. As a check, the sums were repeated with lines of half as many, and with a Fourier series that is smoother from one line to the next, each time with other random shifts. That changes the given tables of Seebeck coefficients and conductivities by 5% or less, with a coefficient's size taken as at least 86 μV/K and at most 500. Any that it changes by over 5%, or doesn't give, is null, as is an axis's coefficient wherever its conductivity is. So is any mass or power factor that rests on one, or itself changes by over 10%, or whose best doping isn't settled.", "The values without an axis are for grains of all orientations side by side. It can conduct under 5% as well along a and along c as it does at best, so the coefficient there is of little use.", "The highest power factor is sought among the dopings of 10¹⁷ to 10²¹ per cm³ that give the coefficient the carriers' own sign, and leave the Fermi level within 0.5 eV of the gap. At 600 and 900 K it is still rising at one of those limits.", "The remaining notes are on the crystal's structure and ground state.", "The crystal lies 24 meV per atom above another structure of this formula, one built by analogy with a form of BaNb₂O₆, in space group Pbam."]}, "run_times": {"this_property": ["r²SCAN+SOC single point with band energies, 3 runs (18 atoms, 40 k-points): from 17 s (bands at 36 k-points) to 68 s (bands at 161 k-points) on 16 vCPUs (AMD EPYC), summing to 1.9 min.", "r²SCAN+SOC single point with band energies (18 atoms, 40 k-points, bands at 165 k-points): 1.8 min on 16 vCPUs (Intel Xeon).", "BoltzTraP2, band interpolation and Boltzmann transport, 3 runs (18 atoms, 16 bands): from 13 s to 19 s (both of those: 400 irreducible k-points) on 4 vCPUs (AMD EPYC), summing to 47 s.", "BoltzTraP2, band interpolation and search for valleys (18 atoms, 16 bands, 241 irreducible k-points): 2 s on 4 vCPUs (AMD EPYC).", "Together these used 62 vCPU-minutes."]}}